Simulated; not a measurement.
{"formula": "CsOsWO6", "space_group": "Imma", "property": "effective masses", "method": {"name": "r²SCAN without spin–orbit coupling or phonons, as the bare bands' conductivity masses, averaged over each edge's carriers at 300 K", "program": "The DFT code and BoltzTraP2 26.3.1", "known_error": "We have no test on magnets, whose masses depend strongly on the functional."}, "notes": ["A carrier's mass is the harmonic mean over directions.", "The distance to the next band is the least at one k-point, among the states within 0.1 eV of the edge.", "The moments are held in their order, which a real crystal may have lost at 300 K. Another order, even of nearly the same energy, can halve or double a heavy mass.", "Coordinates of k are in the reciprocal axes of the conventional cell.", "The remaining notes are on the crystal's structure and ground state.", "With spin–orbit coupling a gap in r²SCAN is usually too narrow, so it needn't be nearer the real one than the gap without.", "The magnetic orders were compared without spin–orbit coupling, which is strong on Os, and can change which is lowest.", "r²SCAN can choose the wrong magnetic order, or give one to a crystal that really has none."], "caution": "Some of these results are doubtful; see the notes after them.", "structure": {"cell": {"a": 7.207, "b": 7.292, "c": 10.299}, "sites": [["Cs", "4e", 0, 0.25, 0.6208], ["Os", "4c", 0.25, 0.25, 0.25], ["W", "4a", 0, 0, 0], ["O", "4e", 0, 0.25, 0.3093], ["O", "4e", 0, 0.25, 0.938], ["O", "16j", 0.1875, 0.0639, 0.1211]], "relaxed_in": "r²SCAN", "starting_structure": "a calculated one from the Alexandria database"}, "values": {"electron_mass_mₑ": 0.79, "electron_masses_by_direction_mₑ": {"along a": 0.37, "along c": 1.4, "along b": 2.6}, "electron_density_of_states_mass_mₑ": 1.0, "effective_density_of_conduction_states_at_300_K_per_cm3": 2.6e+19, "conduction_bottom_at": "Γ", "distance_to_the_next_conduction_band_of_its_spin_eV": 0.15, "hole_mass_mₑ": 1.5, "hole_masses_by_direction_mₑ": {"along a": 0.65, "along c": 3.4, "along b": 5.5}, "hole_density_of_states_mass_mₑ": 2.0, "effective_density_of_valence_states_at_300_K_per_cm3": 7.2e+19, "valence_top_at": "zone-boundary point k = (0.5, 0, 0.5)", "distance_to_the_next_valence_band_of_its_spin_eV": 0.05}, "ground_state": {"method": "r²SCAN", "program": "dft", "energy_above_hull_meV_per_atom": 0, "magnetic_order": "antiferromagnetic"}, "notes_on_the_results": {"notes": ["Spin–orbit coupling, which is left out, takes much of r²SCAN's gap, so the real masses may be far from these, and even several times lighter.", "The gap of these bands, 0.70 eV, is well under HSE06's, 1.79, so their edges may be other states than the real ones, or have other shapes.", "The remaining notes are on the crystal's structure and ground state.", "Without a U, the gap in r²SCAN of a compound with moments on an open d shell can be several times too narrow."]}, "run_times": {"this_property": ["r²SCAN single point with band energies, 6 runs (18 atoms, 5×5×5 k-mesh, spin-polarised): from 22 s (bands at 57 k-points) to 61 s (bands at 290 k-points) on 16 vCPUs, summing to 3.7 min.", "BoltzTraP2, band interpolation and Boltzmann transport (18 atoms, 12 bands, 771 irreducible k-points): 50 s on 4 vCPUs (AMD EPYC).", "Together these used 63 vCPU-minutes."]}}